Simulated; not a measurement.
{"formula": "YbNi4Au", "space_group": "F-43m", "property": "Bader charges", "method": {"name": "r²SCAN, with Bader's analysis of the density", "program": "our DFT code", "known_error": "In our tests on over 100 crystals, our DFT code's and VASP's mean charges of an element differed by 0.01 e in the median, and by about 0.3 e at most, in perchlorates, where our DFT code's match a calculation with all the electrons."}, "notes": ["A Bader charge is not an oxidation state: in a salt it's usually smaller, and in an alloy it also counts how the atoms share the space.", "Our own script averages the atoms' charges, and gives any maximum of the density on a bond between two like atoms of a non-metal or metalloid to those atoms.", "Electrons between the atoms, as in an electride, count as an atom's unless the density has a maximum there.", "The values leave out spin–orbit coupling.", "The remaining notes are on the crystal's structure and ground state.", "r²SCAN binds trivalent Yb too weakly, by about 0.6 eV for each Yb atom beyond its usual error, and divalent YbCl₂ by 0.4, in our tests against measurement. It also puts Yb's filled 4f levels too high, which narrows the gap of a compound of divalent Yb or closes it.", "r²SCAN can give a metal moments that are too large, or that the real one lacks, and can choose the wrong order."], "caution": "The crystal's structure or ground state is in some doubt; see the notes after the results.", "structure": {"cell": {"a": 6.89}, "sites": [["Yb", "4a", 0, 0, 0], ["Ni", "16e", 0.6244, 0.6244, 0.6244], ["Au", "4c", 0.25, 0.25, 0.25]], "relaxed_in": "r²SCAN", "starting_structure": "a calculated one from the Materials Project"}, "values": {"mean_charges_e": {"Yb": 1.5, "Ni": -0.21, "Au": -0.68}, "mean_basin_volumes_Å3": {"Yb": 13.1, "Ni": 12.2, "Au": 19.7}}, "ground_state": {"method": "r²SCAN", "program": "our DFT code", "energy_above_hull_meV_per_atom": 67, "magnetic_order": "ferromagnetic", "kind_of_order_is_decided_in_this_method": false}, "notes_on_the_results": {"notes": ["The remaining notes are on the crystal's structure and ground state.", "The magnetic order is undecided, since the lowest states are too close to rank with confidence.", "Spin–orbit coupling takes the ground state's density of states at the Fermi level from 1.56 to 1.98 per eV per atom. So large a change may come from a sharp peak, and is then unreliable."]}, "run_times": {"this_property": ["Our DFT code, r²SCAN single point with Bader charges (6 atoms, 10×10×10 k-mesh, spin-polarised): 83 s on 4 vCPUs (AMD EPYC)."]}}